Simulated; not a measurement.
{"material": "amorphous Si₆₅N₂₉O₆ at 2.577 g/cm³", "family": "covalent amorphous films", "design": {"base": "Si", "second": "O", "second_percent": 6, "third": "N", "third_percent": 29, "fourth": null, "fourth_percent": 0, "packing": 98}, "nominal_atomic_percent": {"N": 29.0, "O": 6.0, "Si": 65.0}, "method": "Learned potentials (NEPs) cooled 6 melts of about 100 atoms (starting temperature 3100 to 3500 K) at 5.3 to 6.1 K/ps, at the design's density. Of several coolings of each, the amorphous one of lowest energy was annealed by the learned potential PET-MAD. The amorphous ones were 6 from NEP89. r²SCAN+rVV10 then relaxed each glass's atoms at 0 K. Springs hindered gas molecules from forming while it was hot, and where there is Si they also hinder any O from bonding to C or H. The density is an input. So fast a quench leaves far more dangling bonds than a real film has, and the composition may really crystallise or unmix. VASP then calculated the cells in r²SCAN+rVV10 at one k-point, without spin. A cell counts as relaxed if no force is over 0.15 eV/Å. A learned potential proposes how the ions follow a strain or a field, and directions in which it slides are pinned. That can leave one cell's modulus a fifth too high. The moduli are Voigt's averages, an upper bound. Neighbours are counted within 0.4 Å of the sum of their covalent radii but not across four-membered rings, and their means are over the atoms other than hydrogen. The mean bond length averages each kind of bond's median, and leaves out bonds to hydrogen. The formation energy is from the elements' crystals and molecules, whose runs had their own cutoff and k-meshes, with no correction. The electrons' responses are plain r²SCAN's. The spectrum is of independent electrons on a finer mesh, with the empty bands raised by HSE06's shift. The index is at 633 nm, from ε∞ in a finite field, with that spectrum's dispersion. A defect's absorption can pull a cell's index below √ε∞.", "check_against_measurements": {"summary": "Against measurements on deposited films, at their measured densities, this method's mean error, and its root-mean-square error in a change, were: Young's modulus 15% high and 31% (9 cases, and 4 with no value); index 31% high and 76% (10 cases, and 7 with no value); dielectric constant κ 4% low and 23% (13 cases, and 1 with no value). Over amorphous materials of all sorts, they were 1% high and 2% for 50 bond lengths, and 1% high and 13% for 53 coordination numbers. The index did no better than predicting no change. No formation energy or thermal conductivity was compared.", "properties": {"Young's modulus": {"bar": "missed, with an error in a change of 31%, against a bar of 22% and 143% for predicting no change", "least_change_taken_as_resolved": "37%"}, "dielectric constant κ": {"bar": "missed, with an error in a change of 23%, against a bar of 15% and 40% for predicting no change", "least_change_taken_as_resolved": "27%"}, "mean bond length": {"bar": "missed, with an error in a change of 2.7% among films, against a bar of 2% and 22% for predicting no change", "least_change_taken_as_resolved": "4%"}, "mean coordination number": {"bar": "missed, with an error in a change of 13% (15% among films), against a bar of 10% and 69% for predicting no change", "least_change_taken_as_resolved": "17%"}}, "failed": {"refractive index": "an error in a change of 76%, against a bar of 3.5% and 18% for predicting no change"}}, "density_g_per_cm3": {"mean": 2.577, "standard_error": 0.0, "cells": 6}, "youngs_modulus_gpa": {"mean": 151.238, "standard_error": 1.516, "cells": 6}, "mean_coordination": {"mean": 3.553, "standard_error": 0.012, "cells": 6}, "mean_bond_length_angstrom": {"mean": 2.014, "standard_error": 0.004, "cells": 6}, "formation_energy_ev_per_atom": {"mean": -0.623, "standard_error": 0.003, "cells": 6}, "pressure_gpa": {"mean": -0.175, "standard_error": 0.404, "cells": 6}, "reuss_lower_bound_on_youngs_modulus_gpa": 148.079, "neighbours": {"N": {"Si": {"number": 3.0, "median_distance_angstrom": 1.75}}, "O": {"Si": {"number": 2.0, "median_distance_angstrom": 1.635}}, "Si": {"N": {"number": 1.338, "median_distance_angstrom": 1.75}, "O": {"number": 0.185, "median_distance_angstrom": 1.635}, "Si": {"number": 2.421, "median_distance_angstrom": 2.365}}}, "notes_on_the_results": {"remarks": ["Cell 1 gave no response to a field. Its ε∞ was very uneven or far too large, as a level in the gap can make it, and is left out.", "Cell 3 gave no response to a field. Its ε∞ was very uneven or far too large, as a level in the gap can make it, and is left out.", "Cell 4 gave no response to a field. Its ε∞ was very uneven or far too large, as a level in the gap can make it, and is left out.", "HSE06's highest filled and lowest empty levels at Γ, which may be a defect's, lie 0.43, 1.17, 0.50, 0.86 eV apart in the cells. It puts the six levels on each side of the gap 0.43 eV further apart, on average, than r²SCAN does."]}, "run_times": ["melt and quenches on learned NEPs in LAMMPS, and an anneal on PET-MAD-S 1.6, 6 runs (97 to 103 atoms): 4,252 to 5,616 s each on 4 vCPUs (AMD EPYC).", "r²SCAN+rVV10 relaxation in VASP, 6 runs (97 to 103 atoms): 368 to 1,013 s each on 16 vCPUs (AMD EPYC, Intel Xeon).", "r²SCAN response to a field in VASP, 4 runs (97 to 103 atoms): 1,818 to 2,757 s each on 16 vCPUs (AMD EPYC).", "r²SCAN response to a field in VASP (again, by damped steps, as the Born charges had missed their sum rule) (97 atoms): 7,304 s on 16 vCPUs (AMD EPYC).", "r²SCAN+rVV10 force constants in VASP, 4 runs (97 to 103 atoms): 505 to 644 s each on 16 vCPUs (AMD EPYC, Intel Xeon).", "r²SCAN+rVV10 elastic constants in VASP, 6 runs (97 to 103 atoms): 502 to 1,571 s each on 16 vCPUs (AMD EPYC, Intel Xeon).", "HSE06 levels in VASP, 4 runs (97 to 103 atoms): 68 to 137 s each on 16 vCPUs (AMD EPYC, Intel Xeon).", "r²SCAN optical spectrum in VASP, 4 runs (97 to 103 atoms): 257 to 1,072 s each on 16 vCPUs (AMD EPYC, Intel Xeon)."]}